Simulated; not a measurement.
{"formula": "YB6", "space_group": "Pm-3m", "property": "the thermal expansion, the Grüneisen parameter, and the volume and bulk modulus when warm", "method": {"name": "quasi-harmonic phonons, starting from the crystal as relaxed in r²SCAN", "program": "The DFT code; the learned potential PET-OMAD; the learned potential PET-MAD; the learned potential PET-OMat", "settings": {"functional": "r2SCAN", "axes": false}, "run_in": "r²SCAN", "in_general": "Phonons at a few wavevectors are calculated with the crystal pulled and pushed, after relaxing it in the chosen functional. Grüneisen's relation gives the expansion, at the volume of 0 K. Further anharmonicity and magnetic disorder are left out. For 50 simple crystals at 300 K, PBEsol and r²SCAN were typically 5–10% off measurement, and one time in ten a quarter off (Adachi, 2009; Corruccini and Gniewek, 1961; others). The DFT code gives the forces and stresses. Our own scripts take the compliance and the phonons by finite differences, and sum over the modes. Learned potentials, on structures that they relaxed, usually guide the choice of wavevectors and swelling.", "caveats": ["Here the full approximation takes each frequency as a straight line in the strain. In our test on seven cubic crystals, a fifth to a third of its rise over the first-order value came from that simplification."]}, "values": {"mean_linear_thermal_expansion_at_300_K_by_r²SCAN_in_10⁻⁶/K": null, "mean_linear_thermal_expansion_from_300_to_1000_K_by_r²SCAN_in_10⁻⁶/K": null, "mean_Grüneisen_parameter_at_300_K_by_r²SCAN": null, "thermal_pressure_coefficient_at_300_K_by_r²SCAN_in_MPa/K": null, "Reuss_bulk_modulus_at_300_K_by_r²SCAN_in_GPa": null, "heat_capacity_at_constant_pressure_at_300_K_by_r²SCAN_in_J/(K·mol_of_atoms)": null, "volume_at_300_K_with_vibrations_by_r²SCAN_in_Å³_per_atom": null, "mean_linear_thermal_expansion_at_300_K_in_the_full_quasi-harmonic_approximation_by_r²SCAN_in_10⁻⁶/K": null, "share_of_the_positive_part_of_the_expansion_at_300_K_that_modes_with_a_negative_Grüneisen_parameter_cancel_by_r²SCAN_in_%": null}, "structure": {"cell": {"a": 4.089}, "sites": [["Y", "1a", 0, 0, 0], ["B", "6f", 0.1989, 0.5, 0.5]], "relaxed_in": "r²SCAN", "starting_structure": "a calculated one from the Materials Project"}, "notes_on_the_results": {"notes": ["Thermal expansion, quasi-harmonic to first order, in the DFT code with r²SCAN. The expansion isn't settled, since some modes change so steeply with strain that the approximation fails by 300 K, as it does near a soft mode or in a very anharmonic crystal. The mode most at fault lies at 31 cm⁻¹, with 100% of its kinetic energy on Y, and has a Grüneisen parameter of 30.2. Taken at face value it gives a mean linear coefficient of 14.3 × 10⁻⁶/K. The numbers that follow may be far off, and aren't counted as results. The phonons are frozen waves at 2 special wavevectors, in supercells of up to 28 atoms, with the crystal pulled and pushed by up to 0.8%. The wavevectors were chosen by the learned potentials PET-MAD and PET-OMat, which give 25.6 and 10.3 × 10⁻⁶/K for the mean coefficient, on structures that the potentials relaxed and DFT didn't.", "At 300 K the mean linear coefficient is 14.3 × 10⁻⁶/K. The mean coefficient is 11.7 at 100 K, 13.1 at 200 K, 15.3 at 400 K, 16.0 at 500 K, 16.8 at 700 K and 17.4 at 1000 K, and averages 16.4 from 300 to 1000 K. By 1300 K its mean length has changed by over 1.7%, beyond which this first-order theory isn't trusted. At face value, and if the crystal stays solid, it gives 17.7 at 1300 K. The modes and the stiffness are kept as at 0 K, so a real crystal's coefficient usually rises further when hot.", "At 300 K the coefficient is the mean Grüneisen parameter, 3.23, times the heat capacity, 2.31 J/(K cm³), over three times the bulk modulus, 173.1 GPa by Reuss's bound, all at the volume that zero-point motion gives at 0 K. The first two multiply to the thermal pressure coefficient, by which the pressure rises at fixed volume: 7.45 MPa/K. The full quasi-harmonic approximation, which lets the crystal soften as it swells, gives 35.9 × 10⁻⁶/K, which is no surer. Here the full approximation takes each frequency as a straight line in the strain. In our test on seven cubic crystals, a fifth to a third of its rise over the first-order value came from that simplification.", "The lowest third of the modes, at 208 cm⁻¹ on average and with 57% of their kinetic energy on B, have a Grüneisen parameter of 5.28, and add 12.7 × 10⁻⁶/K to the mean coefficient. For the middle third (592 cm⁻¹, 100% on B) those are 0.71 and 1.0, and for the highest (1006 cm⁻¹, 100% on B) 1.06 and 0.6. Each parameter may be off by 0.4 or more. Modes with a negative Grüneisen parameter cancel under 1% of what the rest adds.", "Zero-point motion changes the static crystal's volume by +1.14%, and warming to 300 K by a further +1.04%, which makes 9.98 Å³ per atom. That takes the bulk modulus from the static crystal's 178.9 GPa to 167.9. The heat capacity at 300 K is 13.7 J/(K·mol of atoms) at constant volume, and 14.3 at constant pressure. Of each, 0.1 is the electrons'.", "The calculated modes' frequencies follow, in cm⁻¹ at the volume of 0 K, with each one's Grüneisen parameter under an even pressure in brackets. At q = (1/4, 1/4, 0), which stands for 50.0% of the zone: 52 (7.39), 68 (6.27), 71 (5.25), 173 (0.84), 282 (0.98), 355 (1.15), 433 (0.65), 461 (0.53), 511 (0.05), 536 (1.06), 566 (0.66), 588 (0.49), 716 (1.05), 716 (1.04), 732 (1.12), 855 (0.90), 900 (1.01), 925 (0.94), 1182 (1.31), 1188 (1.33), 1289 (1.39). At q = (1/2, 1/4, 1/4), which stands for 50.0% of the zone: 33 (28), 54 (9.30), 66 (6.23), 283 (0.08), 306 (0.00), 315 (0.65), 414 (0.75), 483 (0.29), 548 (0.73), 566 (0.79), 566 (0.86), 596 (0.64), 713 (1.14), 727 (1.15), 728 (1.15), 810 (0.82), 881 (0.84), 958 (1.02), 1191 (1.31), 1205 (1.35), 1247 (1.37). Here q is in the reciprocal axes of the conventional cell.", "In DFT the crystal is stable at the wavevectors that were calculated, near the volume that zero-point motion gives it. The electrons are smeared by 0.25 eV, which can hide an instability that comes from states near the Fermi level. The crystal is stable throughout the zone in the learned potentials PET-MAD and PET-OMat, on structures that the potentials relaxed and DFT didn't. But in the learned potential PET-OMAD, which relaxes the structure in place of DFT, the crystal has an imaginary mode of 221i cm⁻¹ at rest or under a slight strain. None of the distortions that DFT tried, frozen in with nothing relaxed, lowers its energy noticeably. If it has a very soft mode after all, DFT's wavevectors miss what that adds. Left out are defects, melting and other changes of phase, and any anharmonicity beyond the modes' shift with strain."]}, "run_times": {"this_calculation": ["The learned potential PET-OMAD, relaxation, and quasi-harmonic phonons in supercells (7-atom unit cell): 82 s on 4 vCPUs (AMD EPYC).", "The learned potential PET-MAD, relaxation, and quasi-harmonic phonons in supercells (7-atom unit cell): 95 s on 4 vCPUs (AMD EPYC).", "The learned potential PET-OMat, relaxation, and quasi-harmonic phonons in supercells (7-atom unit cell): 82 s on 4 vCPUs (AMD EPYC).", "The learned potential PET-MAD, search for soft phonons and shears in small supercells, with nothing relaxed (7-atom unit cell, 7 irreducible q-points): 28 s on 4 vCPUs (AMD EPYC).", "The learned potential PET-OMat, search for soft phonons and shears in small supercells, with nothing relaxed (7-atom unit cell, 7 irreducible q-points): 26 s on 4 vCPUs (AMD EPYC).", "r²SCAN single point, 13 runs: from 3 s (7 atoms, 1,372 k-points) to 18 s (14 atoms, 648 k-points) on 4 vCPUs, summing to 1.8 min.", "r²SCAN single point, 19 runs: from 5 s (21 atoms, 432 k-points) to 25 s (28 atoms, 96 k-points) on 16 vCPUs, summing to 4.3 min.", "Together these used 97 vCPU-minutes."]}}